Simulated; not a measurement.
{"series": "Guests making the same hops into vacancies of amorphous Ru₇₀Ta₃₀, in which only the guest changes", "guest": "Sn", "host": "amorphous Ru₇₀Ta₃₀", "what": "One Sn atom on a site of Ru, hopping into a vacancy of that site's element beside it. A real glass needn't diffuse by vacancies, which can close up, above all when it's warm.", "method": "Plane-wave PAW DFT in our DFT code, in neutral cells at the host's own lattice, with a Gaussian smearing of 0.1 eV and no vibrational terms. r²SCAN relaxed the atoms to about 0.025 eV/Å, and ran climbing-image elastic bands to 0.06, at the one k-point (¼, ¼, ¼) and without the program's default test that a top has only one unstable direction. Its energies are single points with a search for lower electronic states, on a shifted 2×2×2 mesh, with a smooth cutoff centred on 510 eV, and are extrapolated to no smearing. PBEsol and RPBE have the same structures, scaled to the host's volume in that functional, with no relaxation or search of their own, so a very low barrier can come out negative. They start from r²SCAN's state, or for a foreign guest from V to Ni afresh, with a moment on it.", "search": "The learned potential PET-MAD-S 1.6 tried 24 random vacancies, each with up to three of its nearest like atoms. 16 stayed open at both ends of a hop with a barrier, and each took its easiest such hop. r²SCAN ran 12 of them for the host's own atom, and these are among those that it confirmed. So they aren't a fair sample of all its sites, and probably favour that atom over a guest. A guest starts from that atom's band. The potential also relaxed three bowed paths for it, and r²SCAN ran the lowest that went another way, if that was about as low. Other neighbours' hops, and the vacancy's way back round the guest, weren't tried.", "definitions": "The substitution energy is that of exchanging a host atom for the guest, with both elements as reservoirs. It and the binding count from any lower state to which the host relaxed once its atom was put back (host_settled_by_eV). A vacancy's formation energy is against its own element too. The binding is positive where the guest makes the vacancy cheaper to form. The barrier is the path's top over its start. The activation over the host's own atom is the guest's barrier, less that atom's on the same hop and less the binding. An element's reference is its crystal, relaxed in each functional: white (β) Sn; hexagonal close-packed Ru. A rate is (kT/h) exp(−barrier/kT), with that prefactor assumed, for a guest that is already at the start. It ignores the hop back, and so is no rate of diffusion. Neighbours lie within 0.45 Å of the sum of the two covalent radii. Charges and volumes are Bader's, and are null where the program warned of unstable basins at or beside the guest, and for Be, whose charges proved erratic. Moments are Hirshfeld's, and in a host that is otherwise no magnet a small one on the cell alone may be an artefact. atoms_near lists those within 3.6 Å of the guest, by their x, y and z from it in Å. band is at the one k-point, and gives each image's distance of the guest from its start in Å, and its energy in eV. Of the other bands, an unfinished one was usually stopped as too high, so its top is no saddle, and one to no well ends under 0.05 eV below its top. band's_warnings are the program's own codes. estimated_change_at_a_relaxed_volume_eV comes from the pressures and the bulk modulus, and isn't included in any value.", "lab_check": "This missed its check. In 14 cases in glasses of metals alone, changes between guests in the main method's mean activation over the host's own atom were set against those in measured activation energies of diffusion (Hahn et al., 1987; Dörner and Mehrer, 1991; Sharma et al., 1994; Faupel et al., 2003). They were off by a mean of 0.28 eV, or 99% of their measured size, and 3 of the 6 over 0.3 eV had the right sign. No barrier, binding, substitution energy or vacancy's energy was checked by itself.", "known_errors": "Sites differ, and one guest's barriers in one host scatter by a median 60% of their mean. A missed path leaves a barrier too high. Twice as many bowed paths from another seed moved 48 barriers by a mean of 0.000 eV (0.0% of their mean size). Going from the one k-point to the mesh moved 1309 barriers of voids and vacancies by a mean of 0.05 eV (5% of their mean size), and a 3×3×3 mesh then moved 16 voids' barriers by a mean of 0.02 eV (1% of their mean size). VASP's r²SCAN, on the same structures, differed from 23 barriers by a mean of 0.005 eV (0.5% of their mean size). The test of a top's order left 13 voids' barriers unchanged, 12 of them in metallic glasses. Three more, in trial cells of nitrides, gave no comparison, as the repeat found a lower start. No larger cell was tried.", "the_host": {"cells": "3 periodic cells with no surface, chosen from four or five for a low energy and no strong Bragg peak, though so small a cell can be partly ordered or demixed. Learned potentials quenched them from the melt (NEP89, under 1 GPa, at about 100 K/ps; PET-MAD-S 1.6 at about 60 K/ps). The learned PET-MAD-S 1.6 annealed each briefly and kept whichever of 460 or more local disturbances, swaps of unlike atoms among them, lowered it, and r²SCAN relaxed it to about zero stress. Such a glass can still settle further, and a deposited film can be more porous, less pure or crystalline.", "atoms_in_a_cell": {"Ru": 70, "Ta": 30}, "in_r²SCAN_without_spin": {"density_g_cm3": 13.65, "one_cell's_rough_bulk_modulus_GPa": 280, "states_at_the_Fermi_level_per_eV_and_atom": 0.82, "mean_Bader_charges_e": {"Ru": -0.55, "Ta": 1.28}}}, "over_the_hops": {"on_Ru_sites": {"substitution_energy_eV": {"count": 4, "mean": {"r²SCAN": 0.48, "PBEsol": 0.48, "RPBE": 0.57}, "r²SCAN's_range": [0.3, 0.59], "r²SCAN's_standard_error": 0.07, "methods'_agreement_beyond_0.05_eV": {"on_each_member's_sign": {"agree": 4, "disagree": 0}, "on_each_pair's_order": {"agree": 4, "disagree": 0, "too_close_to_tell": 2}}}, "binding_to_the_vacancy_eV": {"count": 3, "mean": {"r²SCAN": 0.68, "PBEsol": 0.73, "RPBE": 0.66}, "r²SCAN's_range": [0.6, 0.73], "r²SCAN's_standard_error": 0.04, "methods'_agreement_beyond_0.05_eV": {"on_each_member's_sign": {"agree": 3, "disagree": 0}, "on_each_pair's_order": {"agree": 2, "disagree": 0, "too_close_to_tell": 1}}}, "barrier_eV": {"count": 3, "mean": {"r²SCAN": 0.21, "PBEsol": 0.16, "RPBE": 0.16}, "r²SCAN's_range": [0.08, 0.46], "r²SCAN's_standard_error": 0.12, "methods'_agreement_beyond_0.05_eV": {"on_each_member's_sign": {"agree": 2, "disagree": 0, "too_close_to_tell": 1}, "on_each_pair's_order": {"agree": 2, "disagree": 0, "too_close_to_tell": 1}}}, "activation_over_the_host's_own_atom_eV": {"count": 3, "mean": {"r²SCAN": -0.98, "PBEsol": -1.0, "RPBE": -0.92}, "r²SCAN's_range": [-1.33, -0.73], "r²SCAN's_standard_error": 0.18, "methods'_agreement_beyond_0.05_eV": {"on_each_member's_sign": {"agree": 3, "disagree": 0}, "on_each_pair's_order": {"agree": 2, "disagree": 0, "too_close_to_tell": 1}}}}}, "hops": [{"hop": 1, "cell": 1, "between_sites_of": "Ru", "barrier_eV": {"r²SCAN": 0.1, "PBEsol": 0.08, "RPBE": 0.08}, "end_over_start_eV": {"r²SCAN": -1.03, "PBEsol": -0.98, "RPBE": -0.93}, "substitution_energy_eV": {"r²SCAN": 0.49, "PBEsol": 0.51, "RPBE": 0.56}, "binding_to_the_vacancy_eV": {"r²SCAN": 0.73, "PBEsol": 0.81, "RPBE": 0.71}, "activation_over_the_host's_own_atom_eV": {"r²SCAN": -0.73, "PBEsol": -0.85, "RPBE": -0.71}, "barrier_of_the_host's_own_atom_eV": {"r²SCAN": 0.1, "PBEsol": 0.12, "RPBE": 0.08}, "vacancy's_formation_energy_with_no_guest_eV": {"r²SCAN": 2.26, "PBEsol": 2.39, "RPBE": 2.13}, "log10_of_the_hop's_rate_per_s": {"100 °C": {"r²SCAN": 11.5, "PBEsol": 11.8, "RPBE": 11.8, "spread": 0.3}, "400 °C": {"r²SCAN": 12.4, "PBEsol": 12.6, "RPBE": 12.6, "spread": 0.2}}, "in_r²SCAN": {"with_no_vacancy": {"distance_from_the_site_Å": 0.6, "neighbours": {"Ru": {"count": 7, "shortest_Å": 2.6, "mean_Å": 2.79}, "Ta": {"count": 5, "shortest_Å": 2.87, "mean_Å": 3.09}}, "charge_e": 0.25, "volume_Å³": 16.9, "moment_μB": 0.0}, "at_the_start": {"neighbours": {"Ru": {"count": 5, "shortest_Å": 2.58, "mean_Å": 2.77}, "Ta": {"count": 5, "shortest_Å": 2.92, "mean_Å": 3.06}}, "charge_e": 0.08, "volume_Å³": 19.3, "moment_μB": 0.0, "atoms_near": "Ru 2.52 -0.51 -0.22; Ru -2.20 1.26 0.63; Ru -2.41 -0.26 -1.44; Ru -0.61 0.54 2.80; Ta -2.08 -1.71 1.12; Ru -0.54 1.83 -2.21; Ta 1.51 2.41 -0.74; Ta 0.31 -2.98 -0.67; Ta 2.07 1.21 2.03; Ta -0.46 -1.08 -3.00; Ru 2.06 0.53 -2.54"}, "at_the_top": {"neighbours": {"Ru": {"count": 4, "shortest_Å": 2.51, "mean_Å": 2.74}, "Ta": {"count": 5, "shortest_Å": 2.81, "mean_Å": 3.07}}, "charge_e": 0.15, "volume_Å³": 19.2, "moment_μB": 0.0, "atoms_near": "Ru 2.42 -0.10 -0.64; Ru -1.97 1.64 0.18; Ru -0.79 0.84 2.54; Ta -2.33 -1.39 0.73; Ta 0.16 -2.76 -1.09; Ta 1.99 1.54 1.70; Ru -2.54 0.07 -1.78; Ta 1.28 2.64 -1.06; Ru -0.71 2.11 -2.56; Ta -0.57 -0.72 -3.30; Ru 2.49 -2.55 0.04; Ru 1.94 0.84 -2.91"}, "moving_most_across_the_top": "the guest", "at_the_end": {"neighbours": {"Ru": {"count": 8, "shortest_Å": 2.61, "mean_Å": 2.81}, "Ta": {"count": 4, "shortest_Å": 2.92, "mean_Å": 3.01}}, "charge_e": 0.16, "volume_Å³": 17.8, "moment_μB": 0.0}, "jump_Å": 1.94, "neighbours_left_behind": 4, "other_atoms_that_moved_over_1_Å": ["Ru 1.1"], "band": [[0.0, 0.0], [0.2, 0.08], [0.5, 0.14], [0.8, 0.04], [1.4, -0.51], [1.8, -0.96], [1.9, -1.08]], "moved_with_spin": false, "rise_in_the_cell's_pressure_from_start_to_top_GPa": -0.04, "estimated_change_at_a_relaxed_volume_eV": {"barrier": 0.0}}}, {"hop": 2, "cell": 1, "between_sites_of": "Ru", "barrier_eV": {"r²SCAN": 0.46, "PBEsol": 0.4, "RPBE": 0.36}, "end_over_start_eV": {"r²SCAN": 0.04, "PBEsol": 0.04, "RPBE": 0.03}, "substitution_energy_eV": {"r²SCAN": 0.3, "PBEsol": 0.28, "RPBE": 0.38}, "binding_to_the_vacancy_eV": {"r²SCAN": 0.6, "PBEsol": 0.62, "RPBE": 0.57}, "activation_over_the_host's_own_atom_eV": {"r²SCAN": -0.86, "PBEsol": -0.81, "RPBE": -0.81}, "barrier_of_the_host's_own_atom_eV": {"r²SCAN": 0.73, "PBEsol": 0.59, "RPBE": 0.6}, "vacancy's_formation_energy_with_no_guest_eV": {"r²SCAN": 1.23, "PBEsol": 1.34, "RPBE": 1.17}, "log10_of_the_hop's_rate_per_s": {"100 °C": {"r²SCAN": 6.6, "PBEsol": 7.5, "RPBE": 8.0, "spread": 1.4}, "400 °C": {"r²SCAN": 9.7, "PBEsol": 10.2, "RPBE": 10.4, "spread": 0.7}}, "in_r²SCAN": {"with_no_vacancy": {"distance_from_the_site_Å": 0.2, "neighbours": {"Ru": {"count": 9, "shortest_Å": 2.65, "mean_Å": 2.87}, "Ta": {"count": 4, "shortest_Å": 2.76, "mean_Å": 2.98}}, "charge_e": 0.25, "volume_Å³": 16.4, "moment_μB": 0.0}, "at_the_start": {"neighbours": {"Ru": {"count": 8, "shortest_Å": 2.7, "mean_Å": 2.9}, "Ta": {"count": 4, "shortest_Å": 2.77, "mean_Å": 2.98}}, "charge_e": 0.18, "volume_Å³": 18.1, "moment_μB": 0.0, "atoms_near": "Ru -1.09 1.83 1.65; Ta -2.30 -1.02 -1.16; Ru 2.00 -1.65 1.00; Ru 1.88 -1.25 -1.68; Ta 1.54 1.74 1.59; Ru -0.75 0.48 -2.67; Ru -2.23 -0.64 1.67; Ru 0.15 -2.86 -0.62; Ru 2.95 0.66 -0.26; Ta 1.53 1.56 -2.27; Ta -0.39 -2.41 2.04; Ru 0.15 -0.15 3.23"}, "at_the_top": {"neighbours": {"Ru": {"count": 5, "shortest_Å": 2.6, "mean_Å": 2.91}, "Ta": {"count": 4, "shortest_Å": 2.79, "mean_Å": 2.94}}, "charge_e": 0.21, "volume_Å³": 19.2, "moment_μB": 0.0, "atoms_near": "Ru -0.41 -0.47 -2.52; Ru -0.78 0.91 2.31; Ta 1.87 0.35 2.04; Ta -1.79 -2.08 -0.94; Ta 1.92 0.64 -2.20; Ru -2.89 0.45 0.80; Ru -1.78 -1.66 1.90; Ta -2.42 1.26 -1.47; Ru 2.02 -2.02 -1.46; Ru 3.35 -0.15 -0.17; Ru 2.17 2.54 -0.48; Ru 0.66 3.02 1.67; Ru -1.82 2.90 0.81"}, "moving_most_across_the_top": "the guest", "at_the_end": {"neighbours": {"Ru": {"count": 7, "shortest_Å": 2.62, "mean_Å": 2.82}, "Ta": {"count": 4, "shortest_Å": 2.87, "mean_Å": 3.01}}, "charge_e": 0.24, "volume_Å³": 18.2, "moment_μB": 0.0}, "jump_Å": 1.98, "neighbours_left_behind": 7, "other_atoms_that_moved_over_1_Å": [], "band": [[0.0, 0.0], [0.0, 0.02], [0.1, 0.09], [0.1, 0.09], [0.2, 0.11], [0.3, 0.17], [0.7, 0.36], [1.0, 0.44], [1.4, 0.31], [1.8, 0.12], [2.0, 0.04]], "moved_with_spin": false, "rise_in_the_cell's_pressure_from_start_to_top_GPa": 0.23, "estimated_change_at_a_relaxed_volume_eV": {"barrier": 0.0}}}, {"hop": 3, "cell": 2, "between_sites_of": "Ru", "doubts": ["Some of these results are doubtful; see the notes after them."], "barrier_eV": {"r²SCAN": 0.08, "PBEsol": -0.01, "RPBE": 0.03}, "end_over_start_eV": {"r²SCAN": -0.76, "PBEsol": -0.84, "RPBE": -0.76}, "substitution_energy_eV": {"r²SCAN": 0.57, "PBEsol": 0.54, "RPBE": 0.65}, "binding_to_the_vacancy_eV": {"r²SCAN": 0.71, "PBEsol": 0.77, "RPBE": 0.71}, "activation_over_the_host's_own_atom_eV": {"r²SCAN": -1.33, "PBEsol": -1.34, "RPBE": -1.25}, "barrier_of_the_host's_own_atom_eV": {"r²SCAN": 0.7, "PBEsol": 0.56, "RPBE": 0.57}, "vacancy's_formation_energy_with_no_guest_eV": {"r²SCAN": 2.41, "PBEsol": 2.62, "RPBE": 2.3}, "log10_of_the_hop's_rate_per_s": {"100 °C": {"r²SCAN": 11.8, "PBEsol": 12.9, "RPBE": 12.5, "spread": 1.1}, "400 °C": {"r²SCAN": 12.6, "PBEsol": 13.1, "RPBE": 12.9, "spread": 0.5}}, "in_r²SCAN": {"with_no_vacancy": {"distance_from_the_site_Å": 0.1, "neighbours": {"Ru": {"count": 8, "shortest_Å": 2.58, "mean_Å": 2.67}, "Ta": {"count": 4, "shortest_Å": 2.79, "mean_Å": 3.17}}, "charge_e": 0.3, "volume_Å³": 15.4, "moment_μB": 0.0}, "at_the_start": {"neighbours": {"Ru": {"count": 8, "shortest_Å": 2.58, "mean_Å": 2.81}, "Ta": {"count": 3, "shortest_Å": 2.84, "mean_Å": 3.06}}, "charge_e": 0.31, "volume_Å³": 17.1, "moment_μB": 0.0, "atoms_near": "Ru -0.79 -1.99 -1.44; Ru -1.40 -0.55 2.11; Ru -0.20 2.16 1.58; Ru 1.45 -0.60 -2.23; Ru 1.31 -1.30 2.02; Ta 1.58 2.18 -0.90; Ru 2.91 -0.13 0.02; Ta -0.94 0.89 -2.68; Ru -0.91 2.83 -0.85; Ru 1.75 -2.57 -0.34; Ta -0.60 -3.15 0.97; Ru -2.79 2.03 0.79"}, "at_the_top": {"neighbours": {"Ru": {"count": 8, "shortest_Å": 2.55, "mean_Å": 2.85}, "Ta": {"count": 3, "shortest_Å": 2.83, "mean_Å": 3.06}}, "charge_e": 0.26, "volume_Å³": 18.0, "moment_μB": 0.0, "atoms_near": "Ru -0.68 -2.01 -1.42; Ru -1.25 -0.56 2.20; Ru -0.15 2.03 1.71; Ru 1.58 -0.61 -2.15; Ru 1.42 -1.29 2.05; Ta 1.63 2.13 -0.90; Ta -0.83 0.63 -2.82; Ru 3.03 -0.15 0.09; Ru 1.84 -2.57 -0.28; Ru -0.75 3.15 -0.44; Ta -0.48 -3.15 1.03; Ru -2.80 -2.13 0.53; Ru -2.74 2.11 0.88"}, "moving_most_across_the_top": "Ru, 3.3 Å from the guest", "at_the_end": {"neighbours": {"Ru": {"count": 7, "shortest_Å": 2.68, "mean_Å": 2.8}, "Ta": {"count": 4, "shortest_Å": 2.86, "mean_Å": 3.06}}, "charge_e": 0.18, "volume_Å³": 18.2, "moment_μB": 0.0}, "jump_Å": 1.69, "neighbours_left_behind": 5, "other_atoms_that_moved_over_1_Å": [], "band": [[0.0, 0.0], [0.1, 0.07], [0.1, 0.16], [0.1, 0.12], [0.1, 0.09], [0.2, 0.08], [0.6, 0.04], [1.0, -0.2], [1.4, -0.48], [1.6, -0.6], [1.7, -0.63]], "moved_with_spin": false, "rise_in_the_cell's_pressure_from_start_to_top_GPa": 0.02, "estimated_change_at_a_relaxed_volume_eV": {"barrier": 0.0}}, "notes_on_the_results": {"doubts": ["The motion across the top is chiefly that of other atoms, so the barrier of the hopping atom's own step may differ."]}}, {"hop": 4, "cell": 3, "between_sites_of": "Ru", "no_barrier": "From both sites the guest relaxed to within 1 Å of one place, so it makes no hop between them.", "no_binding": "The guest's places with and without the vacancy are 2.7 Å apart, so the difference between two sites would count as binding.", "doubts": ["At the start, the guest lies over 1 Å from its place in the hop of the host's own atom."], "substitution_energy_eV": {"r²SCAN": 0.59, "PBEsol": 0.59, "RPBE": 0.68}, "barrier_of_the_host's_own_atom_eV": {"r²SCAN": 0.39, "PBEsol": 0.33, "RPBE": 0.33}, "vacancy's_formation_energy_with_no_guest_eV": {"r²SCAN": 1.48, "PBEsol": 1.52, "RPBE": 1.36}, "in_r²SCAN": {"with_no_vacancy": {"distance_from_the_site_Å": 0.3, "neighbours": {"Ru": {"count": 6, "shortest_Å": 2.64, "mean_Å": 2.72}, "Ta": {"count": 5, "shortest_Å": 2.83, "mean_Å": 2.95}}, "charge_e": 0.12, "volume_Å³": 17.2, "moment_μB": 0.0}, "at_the_start": {"neighbours": {"Ru": {"count": 6, "shortest_Å": 2.63, "mean_Å": 2.82}, "Ta": {"count": 5, "shortest_Å": 2.85, "mean_Å": 3.0}}, "charge_e": -0.03, "volume_Å³": 18.8, "moment_μB": 0.0, "atoms_near": "Ru -0.14 -0.67 -2.54; Ru 1.46 -1.81 1.28; Ru 0.54 2.68 0.04; Ru -1.29 -1.97 1.40; Ta 2.45 1.13 0.92; Ru 2.15 -1.42 -1.27; Ta -2.45 -0.79 -1.29; Ta -1.44 2.10 -1.50; Ta -1.61 1.80 1.77; Ru 0.22 -3.12 -1.05; Ta 0.62 -0.26 3.26"}}}], "run_times": ["r²SCAN relaxations and elastic bands in our DFT code, for a hop into a vacancy, 3 runs (99 atoms): 30 to 74 s each on one H200.", "searches for lower electronic states, and single points in r²SCAN, PBEsol and RPBE, in our DFT code, 6 runs (99 to 100 atoms): 44 to 164 s each on one H200.", "a search for paths on the learned potential PET-MAD-S 1.6, 4 runs (99 atoms): 59 to 448 s each on 4 vCPUs (AMD EPYC).", "r²SCAN relaxations and elastic bands in our DFT code, for a hop into a vacancy, 5 runs (99 atoms): 21 to 57 s each on one H100.", "searches for lower electronic states, and single points in r²SCAN, PBEsol and RPBE, in our DFT code, 9 runs (99 to 100 atoms): 47 to 145 s each on one H100.", "r²SCAN relaxations in our DFT code, of a guest on the host's site, 4 runs (100 atoms): 459 to 2,658 s each on 8 vCPUs (Intel Xeon).", "r²SCAN relaxation of an element's crystal in our DFT code, 2 runs (2 atoms): 12 to 33 s each on 8 vCPUs (AMD EPYC).", "PBEsol relaxation of an element's crystal in our DFT code, 2 runs (2 atoms): 9 to 26 s each on 8 vCPUs (AMD EPYC).", "RPBE relaxation of an element's crystal in our DFT code, 2 runs (2 atoms): 8 to 28 s each on 8 vCPUs (AMD EPYC)."]}